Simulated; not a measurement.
{"formula": "AgTaS3", "space_group": "Cmcm", "property": "point defect", "of": {"defect": "S vacancy", "site": ["S", "8f", 0, 0.3266, 0.5707]}, "method": {"name": "r²SCAN supercell at one k-point, searched from several starting structures in PBEsol, corrected for its size, and set against HSE06's band edges", "program": "VASP 6.6.1, with our DFT code for the band edges and the permittivity, and pydefect 0.10.1 for the correction", "known_error": "Seven anion vacancies' levels were 0.6 eV from measured ones on average; formation energies were 0.5 eV off for Schottky and Frenkel pairs, nearly all in halides, and a like calculation of neutral oxygen vacancies was 0.8 eV off; those tests had no host whose gap r²SCAN closes."}, "notes": ["The values leave out spin–orbit coupling.", "The remaining notes are on the crystal's structure and ground state.", "A real form can lie above another if it is made at high pressure or temperature. DFT can also misrank two forms, as r²SCAN puts rutile above anatase, and hcp Co above bcc.", "r²SCAN puts Cu's and Ag's filled d levels too high, so such a compound's gap is typically 0.6 to 1.1 eV too narrow, and can close."], "caution": "Some of these results are doubtful; see the notes after them.", "values": {"host_band_gap_eV": 0.39, "stable_charges": [2, 1, 0], "further_charges_may_be_stable": true, "transition_levels": [{"charges": "+2/+1", "above_valence_band_eV": 0.28, "below_conduction_band_eV": 0.11, "kind": "shallow donor"}, {"charges": "+1/0", "above_valence_band_eV": 0.36, "below_conduction_band_eV": 0.03, "kind": "shallow donor"}], "formation_energy_with_fermi_level_at_valence_band_top_eV": {"+2": 0.46, "+1": 0.74, "0": 1.1}, "formation_energy_with_fermi_level_in_mid_gap_eV": 0.85, "growth_for_these_energies": {"favours_the_defect": "most", "chemical_potentials_from_elements_at_0_K_eV": {"S": -0.18}, "in_equilibrium_with": ["solid TaS₃", "solid AgTa₄S₈ (structure by analogy)", "solid Ag₃TaS₄ (structure by analogy)"]}}, "structure": {"cell": {"a": 3.387, "b": 14.139, "c": 7.781}, "sites": [["Ag", "4a", 0, 0, 0], ["Ta", "4c", 0, 0.2627, 0.25], ["S", "4c", 0, 0.8962, 0.25], ["S", "8f", 0, 0.3266, 0.5707]], "relaxed_in": "r²SCAN", "starting_structure": "a measured one from the Crystallography Open Database"}, "ground_state": {"method": "r²SCAN", "program": "our DFT code", "energy_above_hull_meV_per_atom": 11, "magnetic_order": "none"}, "notes_on_the_results": {"notes": ["Charges from +2 to 0 were calculated, in a supercell of 50 atoms whose images lie 10.3 Å apart. There, at one mean-value k-point, away from Γ, VASP relaxed eight defect structures with PBEsol, and then, with r²SCAN, the best at each charge that the defect held. A relaxation stops, often at its first step in the second functional, once it is predicted to gain under 4 meV more in the first or 8 meV in the second, and that gain is counted. One that runs out of steps may have up to 50 meV left. The size correction (after Kumagai and Oba) uses a static permittivity of 12 to 20 by axis, from our DFT code's perturbation theory with r²SCAN. That functional gives this crystal next to no gap, so the permittivity is a rough one, from a coarse k-mesh that avoids the points of high symmetry, and with the response to a field in HSE06. Of two sites it is on the one that is lowest at a charge of +2, by 1.06 eV in PBEsol. Its other charges were started only there, and on another site its levels may differ.", "Aligned by the mean electrostatic potential, HSE06's valence-band top lies 0.32 eV below r²SCAN's, and its conduction-band bottom 0.07 eV above r²SCAN's, whose gap is 0.00 eV with the supercell's settings. Since its bands meet or nearly do, r²SCAN's edges needn't be the same states as HSE06's, so whatever rests on them is rough. Unless it is said below, a deep level stays put while those edges move, so its depth changes by that edge's shift.", "The level (+2/+1) is shallow: no deeper state of its electron was found by a search that began in PBEsol, and a hydrogen-like model with a calculated band mass of 0.47 free-electron masses binds it by roughly 0.11 eV. The level (+1/0) is shallow: no deeper state of its electron was found by a search that began in PBEsol, and a hydrogen-like model with a calculated band mass of 0.47 free-electron masses binds it by roughly 0.027 eV.", "At a charge of +2, one S atom nearby moves 1.4 Å, to lie between two empty sites, and then has 2 Ta at 2.41 Å.", "No run was made at a negative charge, since the search stops where PBEsol shows no level of the defect's own for more electrons, so such a state isn't ruled out.", "These further numbers aren't settled. A state at a charge of +1 isn't counted, since some of the charge is in a band. If it is counted, then by r²SCAN's own states, at +2, +1 and 0, (+2/+1) lies 0.10 eV inside the conduction band. A carrier in a wide orbital is counted from its band edge there, and moves with it from r²SCAN to HSE06. The energy of so spread an electron depends on the cell. At its one k-point, the perfect crystal's lowest empty level lies 0.42 eV above the conduction-band bottom.", "With so narrow a gap in r²SCAN the bands are far from parabolic, so the band mass is rough, and so is a shallow level's depth. Only the nearest neighbours are listed, so longer bonds may be left out.", "The remaining notes are on the crystal's structure and ground state.", "The crystal lies 11 meV per atom above another structure of this formula, one from our own calculations in space group P-1."]}, "run_times": {"this_property": ["Our DFT code, r²SCAN single point (10 atoms, 60 k-points): 10 s on 4 vCPUs (Intel Xeon).", "Our DFT code, HSE06 single point with band energies, 2 runs (10 atoms, 80 k-points): 31 s (bands at 1 k-point) and 58 s (bands at 6 k-points) on 16 vCPUs (AMD EPYC).", "Our DFT code, HSE06 single point (10 atoms, 80 k-points): 23 s on 16 vCPUs (AMD EPYC).", "Our DFT code, r²SCAN single point with band energies (10 atoms, 108 k-points, bands at 4 k-points): 14 s on 4 vCPUs (Intel Xeon).", "Our DFT code, r²SCAN DFPT permittivity and Born charges with their ground state, stopped by an error (10 atoms, 60 k-points): 53 s on 16 vCPUs (AMD EPYC).", "Our DFT code, HSE06 DFPT permittivity and Born charges with their ground state (10 atoms, 60 k-points): 7.6 min on 32 vCPUs (AMD EPYC).", "Our DFT code, r²SCAN DFPT Γ-point phonons with their ground state (10 atoms, 60 k-points): 8.9 min on 16 vCPUs (Intel Xeon).", "pydefect, finite-size charge corrections, 7 runs: 2 to 3 s each on 4 vCPUs (AMD EPYC), summing to 16 s.", "Its runs, timed or not, include those on the perfect crystal, and any on an element, but not those behind its hull of competing phases."]}}